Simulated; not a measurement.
{"formula": "Mg4ZnGa", "space_group": "R-3m", "property": "plasma frequency and Fermi velocity", "method": {"name": "r²SCAN", "program": "The DFT code and BoltzTraP2 26.3.1", "known_error": "In our tests on 28 metals, its plasma frequencies missed the measured ones by 13% in the median and were mostly too high, most of all in the magnets Fe and FeSn, at 1.7 and 2.6 times the measured."}, "notes": ["BoltzTraP2 interpolated the bands from 169 irreducible k-points. The sums over the Fermi surface are at 300 K, without spin–orbit coupling. The plasma frequency is Drude's, unscreened. All electrons are taken to have one mean free path λ, which isn't calculated. Correlations that make electrons heavier are left out."], "values": {"plasma_frequency_eV": 6.24, "rms_fermi_velocity_1e5_m_per_s": 8.9, "resistivity_times_mean_free_path_1e-16_ohm_m2": 11.8, "lowest_plasma_frequency_eV": 5.92, "highest_plasma_frequency_eV": 6.4, "resistivity_times_mean_free_path_along_best_axis_1e-16_ohm_m2": 11.0, "resistivity_times_mean_free_path_along_worst_axis_1e-16_ohm_m2": 13.8}, "structure": {"cell": {"a": 4.542, "c": 22.373}, "sites": [["Mg", "6c", 0, 0, 0.1252], ["Mg", "6c", 0, 0, 0.3755], ["Zn", "3a", 0, 0, 0], ["Ga", "3b", 0, 0, 0.5]], "relaxed_in": "r²SCAN", "starting_structure": "a calculated one from the Alexandria database"}, "ground_state": {"method": "r²SCAN", "program": "dft", "energy_above_hull_meV_per_atom": 99, "magnetic_order": "none"}, "notes_on_the_results": {"notes": ["The plasma frequency is 6.40 eV in the ab plane and 5.92 along c, with a root mean square of 6.24. On their own k-mesh, these sums have 0.42 states per eV and atom at the Fermi level.", "The resistivity times λ is 11.0 × 10⁻¹⁶ Ω m² in the ab plane and 13.8 along c, with a harmonic mean of 11.8."]}, "run_times": {"this_property": ["r²SCAN single point with band energies, 2 runs (6 atoms, 392 k-points): 11 s (bands at 58 k-points) and 16 s (bands at 169 k-points) on 4 vCPUs (Intel Xeon).", "r²SCAN single point with band energies (6 atoms, 392 k-points, bands at 320 k-points): 11 s on 16 vCPUs (Intel Xeon).", "BoltzTraP2, band interpolation and Boltzmann transport, 2 runs (6 atoms, 5 bands): 10 s (58 irreducible k-points) and 10 s (169 irreducible k-points) on 4 vCPUs (AMD EPYC).", "Together these used 6.1 vCPU-minutes."]}}